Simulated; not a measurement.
{"formula": "Zr4Al3C6", "space_group": "P6_3/mmc", "property": "electric field gradients and quadrupole couplings", "method": {"name": "r²SCAN", "program": "dft", "known_error": "In our tests on 74 crystals, 83 quadrupole couplings of various elements lay typically 10% from the measured ones, and within 25% four times in five, though small ones can be far off."}, "notes": ["The gradients are for atoms at rest. Vzz is the tensor's principal value of largest size. A coupling is the size of eQVzz/h, for the isotope's tabulated quadrupole moment Q (Stone, IAEA, INDC(NDS)-0833, 2021). A site's number counts its element's sites in the structure's order."], "values": {"sites": {"Zr1": {"Vzz_1e21_V_per_m2": 0.75, "asymmetry": 0.0, "isotope": "91Zr", "quadrupole_coupling_size_MHz": 3.18, "highest_NQR_line_MHz": 0.955}, "Zr2": {"Vzz_1e21_V_per_m2": 0.4, "asymmetry": 0.0, "isotope": "91Zr", "quadrupole_coupling_size_MHz": 1.71, "highest_NQR_line_MHz": 0.514}, "Al1": {"Vzz_1e21_V_per_m2": 7.31, "asymmetry": 0.0, "Vzz_axis": "along c", "isotope": "27Al", "quadrupole_coupling_size_MHz": 25.9, "highest_NQR_line_MHz": 7.78}, "Al2": {"Vzz_1e21_V_per_m2": -0.48, "asymmetry": 0.0, "Vzz_axis": "along c (towards a neighbouring C)", "isotope": "27Al", "quadrupole_coupling_size_MHz": 1.69, "highest_NQR_line_MHz": 0.508}, "C1": {"Vzz_1e21_V_per_m2": 0.57, "asymmetry": 0.0}, "C2": {"Vzz_1e21_V_per_m2": 0.99, "asymmetry": 0.0}, "C3": {"Vzz_1e21_V_per_m2": -0.1, "asymmetry": 0.0}, "C4": {"Vzz_1e21_V_per_m2": 0.45, "asymmetry": 0.0}}}, "structure": {"cell": {"a": 3.348, "c": 33.048}, "sites": [["Zr", "4e", 0, 0, 0.1206], ["Zr", "4f", "1/3", "2/3", 0.0401], ["Al", "2c", "1/3", "2/3", 0.25], ["Al", "4f", "1/3", "2/3", 0.6893], ["C", "2a", 0, 0, 0], ["C", "2d", "1/3", "2/3", 0.75], ["C", "4f", "1/3", "2/3", 0.1684], ["C", "4f", "1/3", "2/3", 0.5832]], "relaxed_in": "r²SCAN", "starting_structure": "a calculated one from the Materials Project"}, "ground_state": {"method": "r²SCAN", "program": "dft", "energy_above_hull_meV_per_atom": 0, "magnetic_order": "none"}, "notes_on_the_results": {"notes": ["By Löwdin's projections, Al1's p orbital along the axis of Vzz holds 0.43 electrons, and the two across it 0.53 each on average; Al2's p orbital along the axis of Vzz holds 0.57 electrons, and the two across it 0.54 each on average. These counts move charge from anions to cations, so they compare only between sites with like neighbours, and to about 0.03 electron. In our tests an imbalance of under 0.2 electron followed the gradient poorly.", "At Zr1, Zr2, C1, C2, C3 and C4, a coarser mesh of k-points may change the gradient by up to a quarter, or by 0.04 × 10²¹ V/m² where it is small."]}, "run_times": {"this_property": ["r²SCAN single point with electric field gradients, 2 runs (26 atoms): 7 s (450 k-points) and 7 s (288 k-points) on 16 vCPUs (AMD EPYC).", "r²SCAN single point (26 atoms, 450 k-points): 14 s on 16 vCPUs (AMD EPYC).", "Together these used 7.5 vCPU-minutes."]}}